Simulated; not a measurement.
{"step": "Ti(cyclo[CCHCHCHCHCH])* → Ti* + cyclo[CCHCHCHCHCH]*", "face": "Ti₅Si₃(0001)", "about": "Part of a network of reactions for the thermal atomic layer deposition of Ti5Si3 on itself. The slab was cut from the crystal at rev-vdW-DF2's lattice (a = 7.444, c = 5.105 Å), and is 7.7 Å thick, with its lowest 53% of atoms held and Si and Ti outermost. In rev-vdW-DF2 it had the lowest surface energy of 13 endings of 3 low-index faces that aren't polar, each in its smallest cell, at chemical potentials midway between those of the film's equilibria with its two neighbouring solids. It's a magnet in rev-vdW-DF2, with up to 0.3 μB on an atom, and the learned potentials that proposed its structures take no spin. In rev-vdW-DF2's tests of this slab with Cl, CO and an adatom, a finer k-mesh than the energies' moved an energy of adsorption by up to 0.005 eV (0.2%), and more held layers by 0.08 eV (3.8%), where the percentages are of those energies' mean size. The moments lie in the slab's held underside, and the calculated crystal has none. They vary by a few μB a cell with the method and the k-mesh, at little cost in energy. r²SCAN+rVV10 would make the clean slab a stronger magnet, and 10 meV an atom lower than without spin, but that state isn't used.", "method": "Plane-wave PAW DFT in our DFT code. rev-vdW-DF2 made the structures and vibrations, from starts that learned potentials proposed, and r²SCAN+rVV10, optB88-vdW and RPBE are single points on those structures. optB88-vdW is close kin to rev-vdW-DF2, so their agreement shows little, and RPBE has no dispersion, so it binds large fragments too weakly. A star marks what is adsorbed. Each fragment is alone in its cell on a clean face, where a film that grows is crowded and rough. Energies are electronic, with no zero-point energy unless they say so. The slab is Ti54Si36, with its lowest 48 atoms held, in a cell of 1.44 nm² by 25 Å, with a dipole correction. Its k-mesh is 2×2 shifted for structures and 3×3 shifted for energies, which are extrapolated from a Gaussian smearing of 0.2 eV. Each energy had a search for lower electronic states. rev-vdW-DF2's also tested for a magnet, and the other methods have spin only where it found one. Wavenumbers are with the slab held still, so by the reduced mass the stretch of a bond to one of its atoms is too low, by up to about half where that atom is much the lighter. Reactants and products are each at their lowest found, and apart, from runs that aren't among those timed here. Atoms count as bonded within 1.22 times the sum of their covalent radii plus 0.1 Å, and hollows of different stacking aren't told apart.", "search": "The learned potential PET-MAD began 64 scans, and refined the lowest. DFT tried 1 of the lowest paths, and a lower one may exist. Moves between sites and conformers are taken to be faster than the step. One calculator jumped between all these structures, which is the likely cause of any warning on its trajectory's energy.", "known_errors": ["Against 15 barriers of small molecules on Ru, Rh, Ir and NiAl, derived from measurements (three are those of functionals that match molecular beams, one of them RPBE), the mean absolute error was 0.41 eV (46% of the mean size) in rev-vdW-DF2, 0.50 (55%) in r²SCAN+rVV10, 0.35 (39%) in optB88-vdW and 0.16 (18%) in RPBE. On average rev-vdW-DF2 put the 7 from the gas 0.56 eV (77%) too low, the 5 splittings on the surface 0.29 eV (31%) too low and the 3 recombinations 0.28 eV (22%) too high. In rev-vdW-DF2, 29 differences between them of over 0.2 eV (0.87 on average) were 58% off, and 86% had the right sign. So rev-vdW-DF2 missed our pass mark (0.2 eV and 25%, with differences under 50% off and 85% right in sign). RPBE met it. Trends between faces are barely tested. No measured case had a halogen, a precursor or a large ligand, or was on Mo or a silicide.", "In all 26 whole reactions that were checked against tabulated enthalpies (of metal halides, carbonyls and RuO₄), all four methods put the way from the gaseous precursor to the film too far uphill, by a mean 1.6 to 1.9 eV a molecule (47% to 57% of the mean size). Their spread doesn't show this error, and how it's shared among the steps is unknown.", "A random 162 steps were searched again on PET-MAD alone, about three times as hard and from another seed. In rev-vdW-DF2 its top was over 0.1 eV lower (about 14% of a typical barrier) in 24, and that much higher in 11. Only 10 of the lower ones were converged saddles that lead to the products, and those were at most 0.5 eV lower.", "As a test of the program alone, VASP made r²SCAN+rVV10 single points on the same structures for 1099 steps of smaller fragments without spin. Its barriers differed from our DFT code's by a mean 0.004 eV (0.6% of their mean size), and by at most 0.03."], "outcome": "On the lowest proposed path DFT found no saddle, and its products relaxed straight back to the reactants. The path may rise further, so the barrier is a lower bound for it. The top is no stationary point: DFT relaxed it with its reacting coordinates held where PET-MAD's path was highest, and with springs on any other bond within the adsorbate that was about to part.", "top_above_the_reactants_eV": {"rev-vdW-DF2": 1.04, "r²SCAN+rVV10": 1.07, "optB88-vdW": 0.93, "RPBE": 0.69, "range": "0.38 eV, 41% of their mean size (0.14 eV without RPBE)"}, "reaction_energy_eV": {"rev-vdW-DF2": 0.35, "r²SCAN+rVV10": 0.39, "optB88-vdW": 0.33, "RPBE": 0.23, "range": "0.16 eV, 49% of their mean size (0.06 eV without RPBE)", "signs": "agree"}, "rates": {"about": "By transition-state theory, at kT/h over the highest in free energy of the top and the two sides, with no tunnelling, diffusion or count of equivalent paths. Where two fragments meet, a constant is per site, and is to be multiplied by both coverages. The adsorbate's atoms vibrate harmonically on a rigid slab, with imaginary modes and those under 50 cm⁻¹ raised to that, which understates the entropy of what is loosely bound.", "°C": [200, 300, 400], "forward": {"rev-vdW-DF2_zero_point_change_to_the_top_eV": -0.01, "rev-vdW-DF2_prefactor_over_the_top_at_300_°C_per_s": "2.5e+13", "log10_rate_constant_per_s": {"rev-vdW-DF2": [2.5, 4.4, 5.8], "r²SCAN+rVV10": [2.1, 4.1, 5.5], "optB88-vdW": [3.6, 5.4, 6.6], "RPBE": [6.1, 7.4, 8.4], "range": [4.0, 3.3, 2.9], "range_without_RPBE": [1.5, 1.3, 1.1]}}, "backward": {"rev-vdW-DF2_zero_point_change_to_the_top_eV": -0.05, "rev-vdW-DF2_prefactor_over_the_top_at_300_°C_per_s": "2.0e+13", "log10_rate_constant_per_s": {"rev-vdW-DF2": [6.4, 7.7, 8.6], "r²SCAN+rVV10": [6.5, 7.7, 8.6], "optB88-vdW": [7.4, 8.5, 9.2], "RPBE": [8.8, 9.6, 10.2], "range": [2.4, 1.9, 1.6], "range_without_RPBE": [1.0, 0.8, 0.6]}}}, "in_rev-vdW-DF2": {"apart": {"Ti(cyclo[CCHCHCHCHCH])*": "Ti to 3 Si and 4 Ti; C to 1 Si and 1 Ti; C to 1 Ti (×4); C to 3 Ti; H to 1 Ti", "Ti*": "Ti to 3 Si and 4 Ti", "cyclo[CCHCHCHCHCH]*": "C to 3 Ti; C to 2 Ti (×2); C to 1 Ti (×3)"}, "along_the_path": {"before": {"eV_against_the_top_on_the_structures_mesh": -0.88, "parting_Ti1–C7_Å": 2.26, "bonded": "Ti to 3 Si and 3 Ti; C to 3 Ti; C to 1 Ti (×2); C to 1 Si and 1 Ti"}, "top": {"eV_against_the_top_on_the_structures_mesh": 0.0, "parting_Ti1–C7_Å": 3.99, "bonded": "Ti to 3 Si and 4 Ti; C to 3 Ti; C to 1 Ti; C to 2 Ti; H to 1 Ti"}}, "at_the_top": {"bonds_to_the_slab_Å": {"Ti1–Ti(s)": [2.5, 3.13, 3.16, 3.2], "Ti1–Si(s)": [2.56, 2.56, 2.57], "C2–Ti(s)": [2.09, 2.22, 2.33], "C3–Ti(s)": [2.43], "C11–Ti(s)": [2.32, 2.33], "H12–Ti(s)": [2.03]}, "own_bonds_Å": {"C2–C3": 1.44, "C3–C5": 1.38, "C5–C7": 1.42, "C7–C9": 1.39, "C2–C11": 1.45, "C9–C11": 1.45, "C11–H12": 1.16}, "bader_charge_e": "not given, as its basins were doubtful", "work_function_eV": {"clean": 4.54, "with_it": 3.88}, "d_band_centre_of_the_bonded_atoms_when_clean_eV": 0.99, "moment_of_the_cell_μB": {"clean": 2.07, "with_it": 4.4}, "largest_move_of_a_slab_atom_Å": 0.31, "wavenumbers_cm-1": "12i 83 106 176 176 184 203 229 251 327 416 559 597 599 643 749 768 852 898 918 948 1001 1059 1142 1173 1227 1316 1359 1428 1450 1526 2315 2839 3067 3083 3099", "structure_Å": "Ti1 0.00 0.00 1.21; C2 2.33 -3.72 1.17; C3 3.09 -2.99 2.16; H4 4.16 -2.72 1.98; C5 2.53 -2.62 3.36; H6 3.10 -2.04 4.08; C7 1.17 -2.96 3.62; H8 0.69 -2.59 4.52; C9 0.47 -3.81 2.78; H10 -0.53 -4.16 3.05; C11 1.11 -4.36 1.60; H12 1.04 -5.51 1.54; Ti(s) -0.06 0.04 -1.29; Ti(s) 2.11 1.86 -0.18; Ti(s) 0.55 -2.85 -0.06; Ti(s) -2.70 0.95 -0.21; Si(s) 2.10 -0.76 -0.06; Si(s) -1.80 -1.43 0.08; Si(s) -0.39 2.28 0.10; Ti(s) 2.13 -5.49 -0.16; Ti(s) 3.65 -2.86 -0.20"}}, "doubts": ["Some of these results are doubtful; see the notes after them."], "notes_on_the_results": {"doubts": ["Ti(cyclo[CCHCHCHCHCH])* has no spin in r²SCAN+rVV10, which would make the slab a stronger magnet. Its energy includes rev-vdW-DF2's change with spin less the clean slab's, of -0.06 eV.", "Ti(cyclo[CCHCHCHCHCH])* had the program's warning on its electronic state: unconfirmed state.", "Ti* has no spin in r²SCAN+rVV10, which would make the slab a stronger magnet. Its energy includes rev-vdW-DF2's change with spin less the clean slab's, of -0.09 eV.", "cyclo[CCHCHCHCHCH]* has no spin in r²SCAN+rVV10, which would make the slab a stronger magnet. Its energy includes rev-vdW-DF2's change with spin less the clean slab's, of -0.02 eV.", "cyclo[CCHCHCHCHCH]* had the program's warning on its electronic state: unconfirmed state.", "The top has no spin in r²SCAN+rVV10, which would make the slab a stronger magnet. Its energy includes rev-vdW-DF2's change with spin less the clean slab's, of -0.08 eV."]}, "run_times": ["a search for a fragment's poses with the learned potential PET-MAD (102 atoms): 1,115 s on 16 vCPUs (AMD EPYC).", "a search for a step's saddles with the learned potential PET-MAD (102 atoms): 2,819 s on 16 vCPUs (AMD EPYC).", "rev-vdW-DF2 search for a saddle and its ends in our DFT code, with the learned potential PET-MAD choosing the steps (102 atoms): 3,025 s on 16 vCPUs (AMD EPYC).", "rev-vdW-DF2 relaxation of a slab in our DFT code (90 atoms): 360 s on 16 vCPUs (AMD EPYC).", "rev-vdW-DF2 single point on a slab in our DFT code, with a search for lower electronic states, 4 runs (90 to 102 atoms): 38 to 9,352 s each on 16 vCPUs (AMD EPYC, Intel Xeon).", "r²SCAN+rVV10 single point on a slab in our DFT code, with a search for lower electronic states, 2 runs (90 to 102 atoms): 334 to 384 s each on 16 vCPUs (Intel Xeon).", "optB88-vdW single point on a slab in our DFT code, with a search for lower electronic states (90 atoms): 889 s on 16 vCPUs (AMD EPYC).", "RPBE single point on a slab in our DFT code, with a search for lower electronic states (90 atoms): 1,175 s on 16 vCPUs (AMD EPYC).", "rev-vdW-DF2 single point on a slab in our DFT code, with a search for lower electronic states (102 atoms): 781 s on 32 vCPUs (AMD EPYC).", "optB88-vdW single point on a slab in our DFT code, with a search for lower electronic states (102 atoms): 350 s on 32 vCPUs (AMD EPYC).", "RPBE single point on a slab in our DFT code, with a search for lower electronic states (102 atoms): 406 s on 32 vCPUs (AMD EPYC).", "rev-vdW-DF2 force constants of an adsorbate by finite differences in our DFT code, 2 runs (102 atoms): 2,000 to 3,759 s each on 16 vCPUs (Intel Xeon)."]}